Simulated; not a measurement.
{"formula": "K3Cr2Cl9", "space_group": "P6_3/m", "property": "Bader charges", "method": {"name": "r²SCAN+U+rVV10 (U = 1 eV on Cr), with Bader's analysis of the density", "program": "our DFT code", "known_error": "In our tests on over 100 crystals, our DFT code's and VASP's mean charges of an element differed by 0.01 e in the median, and by about 0.3 e at most, in perchlorates, where our DFT code's match a calculation with all the electrons."}, "notes": ["A Bader charge is not an oxidation state: in a salt it's usually smaller, and in an alloy it also counts how the atoms share the space.", "Our own script averages the atoms' charges, and gives any maximum of the density on a bond between two like atoms of a non-metal or metalloid to those atoms.", "The remaining notes are on the crystal's structure and ground state.", "In our tests on five chlorides and bromides, the gap in r²SCAN with a U was up to 1.5 eV too narrow.", "r²SCAN+U+rVV10 can choose the wrong magnetic order, or give one to a crystal that really has none."], "values": {"mean_charges_e": {"K": 0.89, "Cr": 1.63, "Cl": -0.66}, "mean_basin_volumes_Å3": {"K": 21.6, "Cr": 9.0, "Cl": 29.3}}, "structure": {"cell": {"a": 6.799, "c": 17.3}, "sites": [["K", "2a", 0, 0, 0.25], ["K", "4f", "1/3", "2/3", 0.0657], ["Cr", "4f", "1/3", "2/3", 0.6604], ["Cl", "6h", 0.4977, 0.0157, 0.25], ["Cl", "12i", 0.1591, 0.3419, 0.5888]], "relaxed_in": "r²SCAN+U+rVV10 (U = 1 eV on Cr)", "starting_structure": "a guess, made by putting other elements into another crystal's structure, and relaxing or resizing it with learned potentials"}, "ground_state": {"method": "r²SCAN+U+rVV10", "program": "our DFT code", "energy_above_hull_meV_per_atom": 0, "magnetic_order": "antiferromagnetic"}, "run_times": {"this_property": ["Our DFT code, r²SCAN+U+rVV10 single point with Bader charges (56 atoms, 54 k-points, spin-polarised): 4.8 min on 16 vCPUs (Intel Xeon)."]}}